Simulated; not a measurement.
{"formula": "C16H20N2O6", "space_group": "P-1", "property": "orbital make-up of the electronic states", "method": {"name": "r²SCAN+rVV10, with Löwdin's projections of the states", "program": "our DFT code", "known_error": "In our tests on 61 crystals, our DFT code and VASP agreed within 0.05 eV on a centre and 1 point on a share nine times in ten, but another choice of orbitals often changes a share by 10 to 60% of itself, and typically moves a centre by 0.1 eV, or by 0.3 for an early metal's d and 0.7 for a metal's p."}, "notes": ["Our DFT code projects the states on free atoms' orbitals, made orthogonal by Löwdin's method, and our own script averages over energy, so counts and shares are approximate.", "A shell's centre is the mean energy of the middle 80% of its filled states, over all its element's atoms, and its marks are the means around their 10% and 90% points. Its count includes its share of the bonds, so a formally empty shell has one too.", "Energies are from the valence-band top, and states are counted down to −12 eV. A shell may have gaps between its marks, so its centre is a mean and needn't be a level. Weight in a distant band can pull a mark far out, and the centre too.", "The shares of the highest filled and the lowest empty state are means over any states that are degenerate with them. Those within 0.3 eV can differ, since a flatter band nearby can outweigh that state.", "The rest of the states lies in shells that aren't named, such as most elements' outer s, or in no orbital, as between the atoms.", "The remaining notes are on the crystal's structure and ground state.", "In a crystal of molecules, the gap in r²SCAN+rVV10 was typically 35 to 45% narrower than by G₀W₀ in our tests."], "caution": "Some of these results are doubtful; see the notes after them.", "values": {"filled_shells": {"C 2p": {"electrons_per_atom": 2.8, "centre_eV": -4.96, "lower_mark_eV": -9.3, "upper_mark_eV": -1.5}, "H 1s": {"electrons_per_atom": 0.7, "centre_eV": -5.57, "lower_mark_eV": -10.0, "upper_mark_eV": -3.1}, "O 2p": {"electrons_per_atom": 4.6, "centre_eV": -3.26, "lower_mark_eV": -7.8, "upper_mark_eV": -0.5}, "N 2p": {"electrons_per_atom": 2.6, "centre_eV": -7.0, "lower_mark_eV": -11.6, "upper_mark_eV": -2.8}}, "shares_within_0.3_eV_of_the_valence_band_top_percent": {"O 2p": 53, "C 2p": 37, "N 2p": 7, "H 1s": 1, "the rest": 2}, "shares_within_0.3_eV_of_the_conduction_band_bottom_percent": {"C 2p": 63, "N 2p": 22, "O 2p": 8, "H 1s": 2, "the rest": 5}, "shares_of_the_highest_filled_state_percent": {"O 2p": 57, "C 2p": 33, "N 2p": 7, "H 1s": 1, "the rest": 1}, "shares_of_the_lowest_empty_state_percent": {"C 2p": 62, "N 2p": 23, "O 2p": 8, "H 1s": 3, "the rest": 5}}, "structure": {"cell": {"a": 7.05, "b": 6.965, "c": 9.106, "alpha": 72.63, "beta": 86.67, "gamma": 65.66}, "sites": [["C", "2i", 0.0186, 0.3545, 0.2642], ["C", "2i", 0.0394, 0.75, 0.427], ["C", "2i", 0.1517, 0.1453, 0.52], ["C", "2i", 0.174, 0.54, 0.6864], ["C", "2i", 0.2078, 0.5887, 0.5296], ["C", "2i", 0.2605, 0.9615, 0.0129], ["C", "2i", 0.2984, 0.7988, 0.9261], ["C", "2i", 0.4165, 0.4677, 0.4768], ["H", "2i", 0.0562, 0.3854, 0.1451], ["H", "2i", 0.0537, 0.7911, 0.3034], ["H", "2i", 0.1737, 0.8626, 0.8369], ["H", "2i", 0.2912, 0.0226, 0.5916], ["H", "2i", 0.2969, 0.4131, 0.772], ["H", "2i", 0.3084, 0.6415, 1.0041], ["H", "2i", 0.3546, 0.9816, 0.2045], ["H", "2i", 0.4054, 0.5029, 0.3516], ["H", "2i", 0.4468, 0.771, 0.8726], ["H", "2i", 0.4664, 0.2893, 0.5289], ["O", "2i", 0.1409, 0.1564, 0.9663], ["O", "2i", 0.3629, 0.1017, 0.3181], ["O", "2i", 0.3748, 0.8699, 0.1465], ["N", "2i", 0.1786, 0.1987, 0.367]], "relaxed_in": "r²SCAN+rVV10", "starting_structure": "a measured one from the Crystallography Open Database"}, "ground_state": {"method": "r²SCAN+rVV10", "program": "our DFT code", "energy_above_hull_meV_per_atom": 234, "magnetic_order": "none"}, "notes_on_the_results": {"notes": ["What a shell has below the lowest energy that is counted, as in the 2s bands of N, O and F, is left out, so its count can be short. That limit may run through a band here, so the marks and centres of N 2p may depend on it."]}, "run_times": {"this_property": ["Our DFT code, r²SCAN+rVV10 single point with density of states (44 atoms, 48 k-points, 567-point k-mesh for the density of states): 48 s on 16 vCPUs (AMD EPYC)."]}}